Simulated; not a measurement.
{"formula": "HfCoSi", "space_group": "Cmcm", "property": "plasma frequency and Fermi velocity", "method": {"name": "r²SCAN", "program": "The DFT code and BoltzTraP2 26.3.1", "known_error": "In our tests on 28 metals, its plasma frequencies missed the measured ones by 13% in the median and were mostly too high, most of all in the magnets Fe and FeSn, at 1.7 and 2.6 times the measured."}, "notes": ["BoltzTraP2 interpolated the bands from 396 irreducible k-points. The sums over the Fermi surface are at 300 K, without spin–orbit coupling. The plasma frequency is Drude's, unscreened. All electrons are taken to have one mean free path λ, which isn't calculated. Correlations that make electrons heavier are left out.", "The remaining notes are on the crystal's structure and ground state.", "r²SCAN puts the magnetic metals Cr, Fe and Co too low in energy beside many of their compounds, so one that has been made can seem unstable, most of all where that element is among its competing phases."], "caution": "The crystal's structure or ground state is in some doubt; see the notes after the results.", "structure": {"cell": {"a": 3.501, "b": 9.55, "c": 5.103}, "sites": [["Hf", "4c", 0, 0.299, 0.25], ["Co", "4a", 0, 0, 0], ["Si", "4c", 0, 0.5848, 0.25]], "relaxed_in": "r²SCAN", "starting_structure": "a calculated one from the Alexandria database"}, "values": {"plasma_frequency_eV": 4.15, "rms_fermi_velocity_1e5_m_per_s": 5.01, "resistivity_times_mean_free_path_1e-16_ohm_m2": 14.7, "lowest_plasma_frequency_eV": 2.61, "highest_plasma_frequency_eV": 5.61, "resistivity_times_mean_free_path_along_best_axis_1e-16_ohm_m2": 8.22, "resistivity_times_mean_free_path_along_worst_axis_1e-16_ohm_m2": 31.8}, "ground_state": {"method": "r²SCAN", "program": "dft", "energy_above_hull_meV_per_atom": 46, "magnetic_order": "none"}, "notes_on_the_results": {"notes": ["The plasma frequency is 5.61 eV along a, 3.67 along c and 2.61 along b, with a root mean square of 4.15. On their own k-mesh, these sums have 0.37 states per eV and atom at the Fermi level.", "The resistivity times λ is 8.22 × 10⁻¹⁶ Ω m² along a, 19.5 along c and 31.8 along b, with a harmonic mean of 14.7.", "The remaining notes are on the crystal's structure and ground state.", "The crystal lies 46 meV per atom above another structure of this formula, one from the Materials Project in space group Pnma."]}, "run_times": {"this_property": ["r²SCAN single point with band energies, 2 runs (6 atoms, 480 k-points): 19 s (bands at 168 k-points) and 33 s (bands at 320 k-points) on 4 vCPUs (Intel Xeon).", "r²SCAN single point with band energies (6 atoms, 480 k-points, bands at 396 k-points): 12 s on 16 vCPUs (Intel Xeon).", "BoltzTraP2, band interpolation and Boltzmann transport, 2 runs (6 atoms, 6 bands): 3 s (168 irreducible k-points) and 4 s (396 irreducible k-points) on 4 vCPUs (AMD EPYC).", "Together these used 7.1 vCPU-minutes."]}}